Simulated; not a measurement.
{"formula": "Lu3Au3Sb4", "space_group": "I-43d", "property": "spin–orbit splittings at the band edges", "method": {"name": "r²SCAN with spin–orbit coupling", "program": "dft", "known_error": "In our tests on 11 semiconductors with no atom heavier than tellurium, r²SCAN's split-off energies were typically 5% under the measured ones (in Carrier and Wei, arXiv:cond-mat/0403409), while its gaps are usually too narrow, and its spin splittings have had only one test against measurement (Sakano et al., arXiv:1205.3005)."}, "notes": ["The bands, and so the gap, were made self-consistent with spin–orbit coupling, with no atom moved.", "Coordinates of k are in the reciprocal axes of the conventional cell."], "caution": "The crystal's structure or ground state is in some doubt; see the notes after the results.", "values": {"r²SCAN_gap_without_the_coupling_eV": 0.79, "r²SCAN_gap_with_the_coupling_eV": 0.73, "valence_top_at": "near k = (0.28, 0.01, 0.01)", "conduction_bottom_at": "Γ", "valence_spin_splitting_meV": 2, "conduction_spin_splitting_meV": 0}, "structure": {"cell": {"a": 9.793}, "sites": [["Lu", "12a", 0.375, 0, 0.25], ["Au", "12b", 0.875, 0, 0.25], ["Sb", "16c", 0.0888, 0.0888, 0.0888]], "relaxed_in": "r²SCAN", "starting_structure": "a calculated one from the Materials Project"}, "ground_state": {"method": "r²SCAN", "program": "dft", "energy_above_hull_meV_per_atom": 0, "magnetic_order": "none"}, "notes_on_the_results": {"notes": ["Without the coupling, neither edge is a threefold level that lies clear of the other bands, so no split-off energy is given.", "Spins at the valence edge: the band's two branches lie 2.0 meV apart. The edge lies 0.183 Å⁻¹ from Γ, where time reversal makes them meet, and 112 meV higher than the band there. That is more than the splitting, so the edge has been moved by something else, and no linear coefficient describes it.", "Spins at the conduction edge: the band's two branches lie within 1 meV of each other. At Γ the level is fourfold, or nearly, so no one linear coefficient describes it.", "The remaining notes are on the crystal's structure and ground state.", "Without spin–orbit coupling, a narrow gap in r²SCAN of a compound of Sb, Te, Hg or Tl can be too wide as well as too narrow."]}, "run_times": {"this_property": ["r²SCAN+SOC single point with band energies (20 atoms, 32 k-points, with a search for the band edges over many further k-points): 2.3 min on 16 vCPUs (AMD EPYC)."]}}